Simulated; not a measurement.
{"formula": "MgPtAsO6", "space_group": "P-31c", "property": "electric field gradients and quadrupole couplings", "method": {"name": "r²SCAN", "program": "dft", "known_error": "In our tests on 74 crystals, none a known magnet or with a U, 83 quadrupole couplings lay typically 10% from the measured ones, but small ones can be far off, and in four salts with nearly degenerate d orbitals Fe's Mössbauer splittings were mostly 1.6 to 3 times too large."}, "notes": ["The gradients are for atoms at rest. Vzz is the tensor's principal value of largest size. A coupling is the size of eQVzz/h, for the isotope's tabulated quadrupole moment Q (Stone, IAEA, INDC(NDS)-0833, 2021).", "Spin–orbit coupling is left out, which can move the gradients at and beside Pt. In our tests it moved some heavy elements' by next to nothing, and Bi's in Bi₂Se₃ by over half.", "The gradients are those of the magnetic state, whose order, uneven filling of the orbitals or slight distortion can give a site a gradient or an asymmetry that the structure's symmetry forbids. Where it makes a site's atoms differ, the largest is given. An NQR line leaves out the hyperfine field of that order, which would split it.", "The remaining notes are on the crystal's structure and ground state.", "Without a U, r²SCAN can turn an insulating oxide or halide with moments into a metal.", "r²SCAN can give a metal moments that are too large, or that the real one lacks, and can choose the wrong order."], "caution": "Some of these results are doubtful; see the notes after them.", "structure": {"cell": {"a": 4.978, "c": 8.8}, "sites": [["Mg", "2b", 0, 0, 0], ["Pt", "2c", "1/3", "2/3", 0.25], ["As", "2d", "2/3", "1/3", 0.25], ["O", "12i", 0.0207, 0.3625, 0.635]], "relaxed_in": "r²SCAN", "starting_structure": "a calculated one from the Alexandria database"}, "values": {"sites": {"Mg": {"Vzz_1e21_V_per_m2": -0.15, "asymmetry": 0.0, "isotope": "25Mg", "quadrupole_coupling_size_MHz": 0.739, "highest_NQR_line_MHz": 0.222}, "Pt": {"Vzz_1e21_V_per_m2": null}, "As": {"Vzz_1e21_V_per_m2": 3.21, "asymmetry": 0.0, "Vzz_axis": "along c", "isotope": "75As", "quadrupole_coupling_size_MHz": 24.1, "highest_NQR_line_MHz": 12.1}, "O": {"Vzz_1e21_V_per_m2": -11.3, "asymmetry": 0.58, "isotope": "17O", "quadrupole_coupling_size_MHz": 6.98, "highest_NQR_line_MHz": 1.98}}}, "ground_state": {"method": "r²SCAN", "program": "dft", "energy_above_hull_meV_per_atom": 63, "magnetic_order": "ferromagnetic"}, "notes_on_the_results": {"notes": ["In 10²¹ V/m², Vzz comes out as +5.63 (asymmetry 0.00) at Pt. That isn't given as a value, since it's what is left of large parts that cancel, on which our codes have disagreed.", "By Löwdin's projections, As's p orbital along the axis of Vzz holds 0.64 electrons, and the two across it 0.67 each on average. These counts move charge from anions to cations, so they compare only between sites with like neighbours, and to about 0.03 electron. In our tests an imbalance of under 0.2 electron followed the gradient poorly.", "At Mg and O, a coarser mesh of k-points may change the gradient by up to a quarter, or by 0.04 × 10²¹ V/m² where it is small.", "The remaining notes are on the crystal's structure and ground state.", "The Pt ions lie on a symmetry axis and, by a rough count from the net moment, may have their d level partly filled. Uniform strains that split it led to no clearly lower state, but no run started from a Jahn–Teller distortion that alternates from ion to ion. So r²SCAN could have missed a gap that needs such a distortion, or an order of the orbitals or charges.", "Spin–orbit coupling takes the ground state's density of states at the Fermi level from 0.36 to 0.48 per eV per atom."]}, "run_times": {"this_property": ["r²SCAN single point with electric field gradients, 2 runs (18 atoms, spin-polarised): 23 s (600 k-points) and 44 s (1,296 k-points) on 16 vCPUs (AMD EPYC).", "r²SCAN single point (18 atoms, 600 k-points, spin-polarised): 27 s on 16 vCPUs (AMD EPYC).", "Together these used 25 vCPU-minutes."]}}